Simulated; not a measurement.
{"formula": "RbNa2Bi", "space_group": "Pmmn", "property": "refractive index and optical absorption", "method": {"name": "r²SCAN with spin–orbit coupling, by independent particles, without excitons, local fields or phonons", "program": "dft"}, "notes": ["Optical spectrum by independent particles, in the DFT code with r²SCAN and spin–orbit coupling, on the structure that r²SCAN+rVV10 relaxed, without excitons, local fields or phonons. Each transition is smeared by 0.1 eV, which limits how well an onset is placed.", "The remaining notes are on the crystal's structure and ground state.", "Without spin–orbit coupling, the gap in r²SCAN+rVV10 of a compound of Pb, Bi or Po can be far wider than the real one, as it is in PbTe and Bi₂Te₃.", "With spin–orbit coupling a gap in r²SCAN+rVV10 is usually too narrow, so it needn't be nearer the real one than the gap without."], "caution": "Some of these results are doubtful; see the notes after them.", "structure": {"origin_choice": 2, "cell": {"a": 5.465, "b": 7.406, "c": 7.349}, "sites": [["Rb", "2a", 0.25, 0.25, 0.0915], ["Na", "4e", 0.25, 0.0297, 0.6184], ["Bi", "2b", 0.25, 0.75, 0.2844]], "relaxed_in": "r²SCAN+rVV10", "starting_structure": "a calculated one from the Alexandria database"}, "values": {"refractive_index_at_589_nm": null, "onset_of_direct_absorption_at_1_per_μm_eV": null}, "ground_state": {"method": "r²SCAN+rVV10", "program": "dft", "energy_above_hull_meV_per_atom": 15, "magnetic_order": "none"}, "notes_on_the_results": {"notes": ["Since the spectrum couldn't be moved to HSE06's gap, none of the figures in these notes is given as a value.", "The coupling has inverted r²SCAN's bands, as their symmetry shows, so the gap has closed and opened again. A shift would move such a gap the wrong way. So the spectrum isn't moved to HSE06's gap. r²SCAN's least direct gap is 0.03 eV with the coupling and 0.31 without, and its band gap 0.03 and 0.31.", "Averaged over polarisations, absorption reaches 1 per μm (10⁴ cm⁻¹) at 0.05 eV, which is 0.02 eV above the band gap of 0.03 eV, and 10 per μm at 1.55 eV. At 589 nm (2.10 eV) it is 30 per μm.", "The polarisations' onsets lie close together: their spread, from where one reaches 1 per μm to where all do, is 0.03 eV.", "Up to 7 eV, the mean ε₂, smoothed by 0.1 eV, has peaks of 11 at 0.1 eV and 11 at 2.7 eV.", "With the ions held, the mean permittivity is 43.58 in the static limit, for a long-wave index of 6.60 and a birefringence of 3.870. At 589 nm the mean refractive index is 3.15 (3.25 along a, 3.02 along b and 3.20 along c), with a birefringence of 0.234. That photon's energy lies above the direct gap, so the index there is the real part of a complex one, and can change fast with the wavelength. The mean index doesn't rise from 656 nm to 486, where it is 3.32 and 2.98, so it has no Abbe number.", "Sunlight (AM1.5G) offers 69.0 mA/cm² above the band gap of 0.03 eV, of which a film 500 nm thick on a mirror, with no reflection at its front, absorbs 67.8. With only the radiative loss of a perfect absorber with that gap, the film's efficiency would be 0.1%.", "Without the coupling, by the same functional and shift, absorption would reach 1 per μm at 0.51 eV, which is 0.20 eV above its band gap of 0.31 eV; the spread between polarisations would be 0.23 eV; at 589 nm the absorption would be 23 per μm and the index 3.51; the film's efficiency would be 5.2%.", "With the coupling the unshifted direct gap is under 0.15 eV. In this sum one k-point at so narrow a gap stands for its whole cell of the mesh, or is missed, so the absorption near the edge and the permittivity can be out several times over.", "The remaining notes are on the crystal's structure and ground state.", "The crystal lies 15 meV per atom above another structure of this formula, one from the Materials Project in space group Fm-3m.", "Spin–orbit coupling takes the ground state's density of states at the Fermi level from 0.00 to 0.05 per eV per atom."], "on_the_method": {"known_error": "Our tests don't cover a spectrum that fails its checks."}}, "run_times": {"this_property": ["r²SCAN single point, 2 runs (8 atoms): 3 s (45 k-points) and 15 s (128 k-points) on 4 vCPUs.", "r²SCAN single point with band energies, 3 runs (8 atoms, 72 k-points): from 8 s to 14 s (both of those: bands at 4 k-points) on 4 vCPUs (Intel Xeon), summing to 33 s.", "HSE06 single point with band energies, 3 runs (8 atoms, 54 k-points): from 11 s (bands at 6 k-points) to 15 s (bands at 4 k-points) on 16 vCPUs, summing to 37 s.", "r²SCAN+SOC single point with band energies (8 atoms, 48 k-points, with a search for the band edges over many further k-points): 12 s on 16 vCPUs (Intel Xeon).", "r²SCAN+SOC ground state and band symmetries (8 atoms, 96 k-points): 56 s on 16 vCPUs (Intel Xeon).", "r²SCAN+SOC single point with independent-particle optics (8 atoms, 108 k-points, 2,916-point k-mesh for the optics, 186 bands): 10 min on 16 vCPUs (Intel Xeon).", "r²SCAN single point with independent-particle optics (8 atoms, 108 k-points, 2,916-point k-mesh for the optics, 93 bands): 46 s on 16 vCPUs (Intel Xeon).", "r²SCAN single point with independent-particle optics (8 atoms, 120 k-points, 60-point k-mesh for the optics, 93 bands, k·p interpolation between the k-points): 45 s on 4 vCPUs (Intel Xeon).", "Together these used 3.5 vCPU-hours."]}}